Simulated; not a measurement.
{"material": "Sc on AlSb(001)", "family": "semiconductors under one contact", "design": {"semiconductor": "AlSb", "face": "(001)", "contact": "Sc"}, "name": "Sc on AlSb(001)", "semiconductor": "AlSb", "semiconductor_face": "(001)", "contact": "Sc", "contact_structure": "hcp", "contact_space_group": "P6_3/mmc", "spin": "none, so any magnetic order is left out", "terminating_element": null, "segregated_element": null, "method": "Periodic cells of alternating semiconductor and contact, each with two interfaces and its own orientation of the contact, which takes the strain. The learned potential PET-MAD chose each cell's endings and arrangement. Our DFT code then relaxed all but the semiconductor's middle in r²SCAN (PAW, 480 eV). A barrier joins r²SCAN's Fermi level to the bulk's HSE06 band edges through the electrostatic potential in that middle, with spin–orbit coupling in the valence edge. It and the interface energy are means of the cell's two interfaces. The interface energy is against the bulk semiconductor and the strained contact, whose strain energy is the learned potential's, at the chemical potentials given, and against the pure element for any added atoms. A relaxation has settled once its forces are under 0.12 eV/Å and the next step promises under 0.03 eV, or once they are under 0.35 eV/Å and two steps have gained under 0.03 eV.", "check_against_measurements": {"summary": "The calculated electron barriers were compared with 84 published values, for cleanly laid metals and a few silicides on 16 semiconductors, and their difference between two semiconductors under one contact was 0.42 eV off (root mean square), or 0.38 eV without two partly finished cases. Diamond, SiC, GaN and ZnO were then set aside, as their barriers had been 0.6 to 1.2 eV off in separate checks of changing the contact, and on the other eleven it was 0.30 eV off, against 0.58 eV for predicting none, with barriers that were 0.16 eV too low on average, and nearly 0.4 eV on ZnS, ZnTe and CdTe. The difference between two contacts on one III–V crystal was worse than predicting none, and so was that between two nitrides or other such compounds on Si or Ge. On Ge, counting a later comparison, six of the seven contacts that were calculated under 0.35 eV measure 0.49 to 0.60. The ordered alloys, InAs, GaSb, AlSb, AlP, BP, BAs, BeTe, CdSe, the polar faces of CdS, compound contacts on any of these but Si and Ge, hole barriers, interface energies and the effect of changing the face are unchecked.", "properties": {"electron barrier": {"bar": "missed, with an error in a change of 0.42 eV, against a bar of 0.40 and 1.50 for predicting no change, once two partly finished cases are counted", "least_change_taken_as_resolved": "0.45 eV"}}, "failed": {"a barrier's change between two contacts on one III–V crystal": "an error in a change of 0.22 eV, against a bar of 0.40 and 0.17 for predicting no change", "a barrier's change between two nitrides or other such compounds on Si or Ge": "an error in a change of 0.36 eV, against a bar of 0.40 and 0.26 for predicting no change"}}, "notes": ["every interface is clean and at 0 K; the search lets the outer 3 to 4 Å of each crystal mix, which for a reactive metal can take up most or all of the contact, as that may be only 11 Å thick", "the search is short and can miss the lowest arrangement, and the barriers have no image lowering or band bending", "the k-mesh is shifted to leave out the zone's centre, so states at a band's very edge aren't sampled; a negative barrier means that the Fermi level lies in the band, and its size is rough", "VASP supplied the band edges' small steps from the k-mesh to the true extrema, and the spin–orbit shift"], "caution": "Some of these results are doubtful; see the notes after them.", "electron_barrier_eV": 0.55, "hole_barrier_eV": 1.02, "hse06_band_gap_eV": 1.57, "interface_energy_J_per_m2": -1.19, "values_are": "means over the cells", "cells_without_a_result": 0, "barrier_standard_error_eV": 0.08, "barrier_standard_error_is": "from the 0.14 eV by which such a contact's cells usually scatter", "chemical_potentials_against_the_elements_eV": {"Al": -0.27, "Sb": -0.27, "Sc": 0.0}, "cells": [{"contact_face": "(10-11)", "contact_strains_percent": [1.2, -4.4], "area_angstrom2": 57.3, "formula": "Al24Sb27Sc33", "electron_barrier_eV": 0.59, "hole_barrier_eV": 0.98, "interface_energy_J_per_m2": -1.25, "k_mesh": [4, 4, 1], "largest_force_eV_per_angstrom": 0.098, "relaxation_settled": true, "thickest_mixed_layer_angstrom": 2.7, "contact_atoms": 33, "contact_atoms_over_3.6_angstrom_from_the_semiconductors": 12, "structure_from_the_learned_potential": {"lattice_angstrom": [[4.37, 4.37, 0.0], [-8.74, 4.37, 0.0], [2.008, -1.988, 38.865]], "species": ["Sc", "Sc", "Sc", "Sc", "Sc", "Sc", "Sb", "Al", "Sb", "Sb", "Sc", "Sc", "Al", "Al", "Sc", "Sc", "Sb", "Sb", "Sb", "Al", "Al", "Al", "Sb", "Sb", "Sb", "Al", "Al", "Al", "Sb", "Sb", "Sb", "Al", "Al", "Al", "Sb", "Sb", "Sb", "Al", "Al", "Al", "Sb", "Sb", "Sb", "Al", "Al", "Al", "Sb", "Sb", "Sb", "Al", "Al", "Al", "Sb", "Sb", "Sb", "Al", "Al", "Al", "Sc", "Sc", "Sc", "Sb", "Sc", "Sc", "Sb", "Sb", "Sc", "Sc", "Sc", "Sc", "Sc", "Sc", "Sc", "Sc", "Sc", "Sc", "Sc", "Sc", "Sc", "Sc", "Sc", "Sc", "Sc", "Sc"], "cartesian_positions_angstrom": [[-2.102, 2.63, -16.287], [0.713, 1.186, -16.203], [-5.024, 4.028, -16.154], [-2.291, 5.746, -15.844], [0.561, 4.411, -15.73], [-5.284, 7.176, -15.655], [-4.733, 2.148, -13.669], [1.137, 2.524, -13.674], [-1.092, 0.692, -13.665], [-4.086, 5.47, -13.57], [-6.972, 4.14, -13.342], [-1.758, 3.607, -13.25], [0.821, 4.608, -12.19], [-2.343, 6.379, -11.553], [-5.447, 7.052, -11.682], [0.016, 2.018, -10.994], [-6.493, 4.495, -10.247], [-2.095, 4.122, -10.19], [2.104, 4.498, -9.824], [-4.32, 4.34, -8.62], [-8.606, 4.34, -8.491], [-0.104, 4.422, -8.38], [-4.348, 6.502, -7.01], [0.005, 2.166, -6.952], [-4.395, 2.26, -6.94], [-2.185, 2.185, -5.408], [-2.185, 6.555, -5.408], [2.185, 2.185, -5.408], [-2.185, 4.37, -3.863], [-6.555, 4.37, -3.863], [2.185, 4.37, -3.863], [-8.74, 4.37, -2.318], [0.0, 4.37, -2.318], [-4.37, 4.37, -2.318], [0.0, 2.185, -0.772], [-4.37, 2.185, -0.772], [-4.37, 6.555, -0.772], [-2.185, 6.555, 0.772], [-6.555, 6.555, 0.772], [-2.185, 2.185, 0.772], [-6.555, 4.37, 2.318], [2.185, 4.37, 2.318], [-2.185, 4.37, 2.318], [0.0, 4.37, 3.863], [-4.37, 4.37, 3.863], [0.0, 0.0, 3.863], [-4.37, 2.185, 5.408], [-4.37, 6.555, 5.408], [0.0, 2.185, 5.408], [-6.566, 6.507, 6.951], [-2.181, 2.237, 6.954], [-2.182, 6.557, 6.891], [-6.594, 4.29, 8.509], [2.302, 4.368, 8.536], [-2.108, 4.46, 8.53], [-4.39, 4.568, 10.12], [0.176, 4.5, 10.323], [1.96, 1.993, 10.349], [-2.041, 2.368, 10.452], [-4.378, 8.216, 10.536], [-0.218, 6.603, 12.407], [-2.807, 8.152, 12.943], [-4.761, 5.684, 12.692], [0.521, 2.302, 12.723], [2.309, 4.853, 12.72], [-2.007, 4.108, 13.109], [-5.27, 7.824, 15.007], [-2.408, 6.266, 15.136], [0.344, 4.732, 15.048], [-6.933, 5.181, 15.496], [-1.314, 2.145, 15.435], [-4.094, 3.607, 15.458], [-1.738, 4.41, 17.677], [-4.613, 5.894, 17.587], [1.189, 2.99, 17.564], [1.044, 6.077, 17.962], [-1.831, 7.569, 18.003], [3.982, 4.633, 17.939], [-3.838, 3.99, 20.22], [-6.77, 5.463, 20.157], [-0.947, 2.534, 20.15], [-1.057, 5.666, 20.599], [-3.977, 7.099, 20.51], [1.852, 4.207, 20.494]]}, "structure_relaxed_in_r2scan": {"lattice_angstrom": [[4.37, 4.37, 0.0], [-8.74, 4.37, 0.0], [1.907, -1.977, 38.897]], "species": ["Sc", "Sc", "Sc", "Sc", "Sc", "Sc", "Sb", "Al", "Sb", "Sb", "Sc", "Sc", "Al", "Al", "Sc", "Sc", "Sb", "Sb", "Sb", "Al", "Al", "Al", "Sb", "Sb", "Sb", "Al", "Al", "Al", "Sb", "Sb", "Sb", "Al", "Al", "Al", "Sb", "Sb", "Sb", "Al", "Al", "Al", "Sb", "Sb", "Sb", "Al", "Al", "Al", "Sb", "Sb", "Sb", "Al", "Al", "Al", "Sb", "Sb", "Sb", "Al", "Al", "Al", "Sc", "Sc", "Sc", "Sb", "Sc", "Sc", "Sb", "Sb", "Sc", "Sc", "Sc", "Sc", "Sc", "Sc", "Sc", "Sc", "Sc", "Sc", "Sc", "Sc", "Sc", "Sc", "Sc", "Sc", "Sc", "Sc"], "cartesian_positions_angstrom": [[-2.033, 2.56, -16.335], [0.789, 1.14, -16.247], [-4.96, 3.891, -16.116], [-2.337, 5.696, -15.854], [0.494, 4.436, -15.79], [-5.282, 7.172, -15.696], [-4.875, 2.083, -13.575], [1.094, 2.494, -13.737], [-1.114, 0.708, -13.704], [-4.198, 5.459, -13.618], [-7.024, 4.108, -13.252], [-1.904, 3.584, -13.286], [0.753, 4.54, -12.207], [-2.56, 6.406, -11.415], [-5.494, 7.023, -11.701], [-0.054, 1.93, -11.038], [-6.454, 4.541, -10.206], [-2.058, 4.106, -10.193], [2.131, 4.518, -9.835], [-4.278, 4.386, -8.631], [-8.57, 4.341, -8.487], [-0.077, 4.427, -8.389], [-4.338, 6.518, -6.978], [0.006, 2.174, -6.941], [-4.392, 2.272, -6.939], [-2.185, 2.185, -5.408], [-2.185, 6.555, -5.408], [2.185, 2.185, -5.408], [-2.185, 4.37, -3.863], [-6.555, 4.37, -3.863], [2.185, 4.37, -3.863], [-8.74, 4.37, -2.318], [0.0, 4.37, -2.318], [-4.37, 4.37, -2.318], [0.0, 2.185, -0.772], [-4.37, 2.185, -0.772], [-4.37, 6.555, -0.772], [-2.185, 6.555, 0.772], [-6.555, 6.555, 0.772], [-2.185, 2.185, 0.772], [-6.555, 4.37, 2.318], [2.185, 4.37, 2.318], [-2.185, 4.37, 2.318], [0.0, 4.37, 3.863], [-4.37, 4.37, 3.863], [0.0, 0.0, 3.863], [-4.37, 2.185, 5.408], [-4.37, 6.555, 5.408], [0.0, 2.185, 5.408], [-6.555, 6.492, 6.961], [-2.183, 2.246, 6.955], [-2.182, 6.559, 6.912], [-6.556, 4.301, 8.541], [2.293, 4.374, 8.513], [-2.081, 4.449, 8.527], [-4.329, 4.583, 10.125], [0.212, 4.503, 10.35], [1.755, 2.024, 10.345], [-1.948, 2.345, 10.475], [-4.431, 8.175, 10.541], [-0.176, 6.632, 12.408], [-2.778, 8.153, 12.959], [-4.78, 5.683, 12.679], [0.535, 2.284, 12.761], [2.284, 4.801, 12.713], [-1.985, 4.11, 13.097], [-5.199, 7.875, 14.993], [-2.369, 6.25, 15.167], [0.38, 4.693, 15.046], [-6.937, 5.271, 15.492], [-1.374, 2.191, 15.441], [-4.14, 3.633, 15.485], [-1.775, 4.394, 17.705], [-4.624, 5.887, 17.611], [1.162, 2.973, 17.591], [0.973, 6.07, 17.952], [-1.886, 7.578, 17.987], [3.927, 4.622, 17.938], [-3.843, 3.962, 20.258], [-6.787, 5.463, 20.165], [-0.966, 2.531, 20.165], [-1.104, 5.673, 20.601], [-4.02, 7.086, 20.508], [1.804, 4.21, 20.476]]}}, {"contact_face": "(0001)", "contact_strains_percent": [3.2, -3.6], "area_angstrom2": 114.6, "formula": "Al47Sb54Sc63", "electron_barrier_eV": 0.44, "hole_barrier_eV": 1.13, "interface_energy_J_per_m2": -1.01, "rough_electron_barriers_at_the_semiconductors_upper_and_lower_faces_from_the_field_in_its_middle_eV": [0.51, 0.37], "depth_of_the_deepest_atom_whose_bonding_differs_from_the_bulks_angstrom": 6.2, "k_mesh": [4, 2, 1], "largest_force_eV_per_angstrom": 0.053, "relaxation_settled": true, "thickest_mixed_layer_angstrom": 4.9, "contact_atoms": 63, "contact_atoms_over_3.6_angstrom_from_the_semiconductors": 25, "structure_from_the_learned_potential": {"lattice_angstrom": [[4.37, 8.74, 0.0], [-8.74, 8.74, 0.0], [-0.936, 0.711, 38.031]], "species": ["Sc", "Sc", "Sc", "Sc", "Sc", "Sc", "Sc", "Sc", "Sc", "Sc", "Sc", "Sc", "Sb", "Al", "Sb", "Al", "Sb", "Sb", "Sb", "Al", "Sb", "Sc", "Sc", "Sc", "Al", "Sc", "Sc", "Al", "Al", "Sc", "Sb", "Sb", "Sb", "Sb", "Sb", "Sb", "Sc", "Al", "Al", "Al", "Al", "Al", "Al", "Sb", "Sb", "Sb", "Sb", "Sb", "Sb", "Al", "Al", "Al", "Al", "Al", "Al", "Sb", "Sb", "Sb", "Sb", "Sb", "Sb", "Al", "Al", "Al", "Al", "Al", "Al", "Sb", "Sb", "Sb", "Sb", "Sb", "Sb", "Al", "Al", "Al", "Al", "Al", "Al", "Sb", "Sb", "Sb", "Sb", "Sb", "Sb", "Al", "Al", "Al", "Al", "Al", "Al", "Sb", "Sb", "Sb", "Sb", "Sb", "Sb", "Al", "Al", "Al", "Al", "Al", "Al", "Al", "Sb", "Sb", "Sb", "Sb", "Sb", "Sb", "Sc", "Al", "Al", "Al", "Al", "Sc", "Sc", "Sc", "Sc", "Sc", "Sc", "Sb", "Sb", "Sb", "Sb", "Sc", "Sb", "Sb", "Sc", "Sc", "Sc", "Sc", "Sc", "Sc", "Sc", "Sc", "Sc", "Sc", "Sc", "Sc", "Sc", "Sc", "Sc", "Sc", "Sc", "Sc", "Sc", "Sc", "Sc", "Sc", "Sc", "Sc", "Sc", "Sc", "Sc", "Sc", "Sc", "Sc", "Sc", "Sc", "Sc", "Sc", "Sc", "Sc"], "cartesian_positions_angstrom": [[1.178, 6.778, -15.98], [-0.316, 3.727, -15.931], [-3.994, 10.166, -15.877], [-0.899, 9.614, -15.857], [-5.101, 7.073, -15.789], [-3.499, 3.741, -15.696], [-4.06, 15.906, -15.642], [-2.29, 12.983, -15.704], [-7.055, 9.967, -15.632], [-5.583, 13.031, -15.455], [-1.806, 6.425, -15.475], [2.424, 9.625, -15.427], [-2.974, 8.523, -13.84], [-0.018, 7.896, -13.541], [2.622, 6.694, -13.498], [0.113, 5.318, -13.558], [-5.24, 11.052, -13.366], [-4.739, 5.246, -13.434], [0.309, 10.549, -13.335], [-3.183, 14.341, -13.344], [0.011, 0.723, -13.174], [-6.009, 8.182, -13.002], [-2.422, 11.43, -12.778], [-1.601, 3.187, -12.923], [1.239, 3.205, -12.39], [-2.272, 6.468, -11.997], [-4.44, 15.656, -11.102], [0.427, 6.722, -10.877], [-4.93, 6.624, -10.596], [0.073, 10.979, -10.428], [-2.194, 9.113, -10.322], [2.109, 8.868, -10.198], [-2.171, 13.137, -10.215], [-6.564, 8.898, -10.18], [2.222, 4.577, -10.23], [-2.055, 4.089, -10.156], [-2.213, 6.648, -8.92], [-4.383, 8.895, -8.617], [-0.001, 8.697, -8.525], [4.332, 8.766, -8.55], [-0.01, 13.145, -8.519], [0.141, 4.278, -8.572], [-4.339, 13.087, -8.581], [0.014, 2.164, -6.955], [0.002, 6.489, -6.955], [0.007, 10.912, -6.959], [-4.386, 6.633, -6.964], [-4.378, 10.965, -6.955], [-4.371, 15.291, -7.023], [-6.555, 6.555, -5.408], [-6.555, 10.925, -5.408], [2.185, 6.555, -5.408], [-2.185, 2.185, -5.408], [-2.185, 6.555, -5.408], [-2.185, 10.925, -5.408], [-6.555, 8.74, -3.863], [2.185, 4.37, -3.863], [2.185, 8.74, -3.863], [-2.185, 4.37, -3.863], [-2.185, 8.74, -3.863], [-2.185, 13.11, -3.863], [-4.37, 4.37, -2.318], [-4.37, 8.74, -2.318], [-4.37, 13.11, -2.318], [0.0, 0.0, -2.318], [0.0, 4.37, -2.318], [0.0, 8.74, -2.318], [-4.37, 6.555, -0.772], [-4.37, 10.925, -0.772], [-4.37, 15.295, -0.772], [0.0, 2.185, -0.772], [0.0, 6.555, -0.772], [0.0, 10.925, -0.772], [-2.185, 2.185, 0.772], [-2.185, 6.555, 0.772], [-2.185, 10.925, 0.772], [-6.555, 6.555, 0.772], [-6.555, 10.925, 0.772], [2.185, 6.555, 0.772], [-2.185, 4.37, 2.318], [-2.185, 8.74, 2.318], [-2.185, 13.11, 2.318], [-6.555, 8.74, 2.318], [2.185, 4.37, 2.318], [2.185, 8.74, 2.318], [0.0, 0.0, 3.863], [0.0, 4.37, 3.863], [0.0, 8.74, 3.863], [-4.37, 4.37, 3.863], [-4.37, 8.74, 3.863], [-4.37, 13.11, 3.863], [0.0, 2.185, 5.408], [0.0, 6.555, 5.408], [0.0, 10.925, 5.408], [-4.37, 6.555, 5.408], [-4.37, 10.925, 5.408], [-4.37, 15.295, 5.408], [-6.58, 6.554, 6.983], [-6.536, 10.777, 6.944], [2.303, 6.497, 6.934], [-2.187, 2.097, 6.935], [-2.29, 6.453, 7.031], [-2.201, 10.99, 6.998], [0.059, 7.493, 8.09], [2.104, 4.299, 8.44], [-6.916, 8.679, 8.582], [-2.18, 13.151, 8.629], [2.393, 8.714, 8.582], [-2.241, 8.772, 8.574], [-2.298, 4.245, 8.659], [-0.039, 2.262, 9.382], [-4.632, 9.582, 9.63], [0.0, 5.519, 9.7], [-4.482, 12.198, 9.705], [-0.136, 12.078, 10.188], [0.132, 9.17, 10.514], [-6.23, 8.101, 11.532], [-2.902, 8.036, 11.522], [-1.614, 4.278, 11.677], [2.24, 4.93, 11.648], [-2.883, 13.421, 11.759], [-4.399, 5.59, 11.967], [-4.504, 15.844, 12.074], [-7.726, 11.004, 12.114], [-1.877, 10.666, 12.164], [-4.766, 10.84, 12.138], [1.985, 10.327, 12.264], [-0.245, 6.868, 12.295], [0.155, 11.974, 14.005], [2.105, 8.132, 14.092], [-7.787, 8.752, 14.352], [-2.563, 5.935, 14.38], [-1.061, 8.883, 14.461], [-0.965, 2.675, 14.492], [-4.432, 8.753, 14.475], [-6.005, 5.984, 14.473], [-4.817, 14.3, 14.531], [-6.346, 11.59, 14.619], [-2.988, 11.71, 14.672], [0.58, 5.471, 14.645], [-2.846, 7.678, 16.995], [-1.127, 4.63, 17.085], [0.701, 1.837, 17.07], [-6.135, 7.76, 17.056], [-4.352, 4.752, 16.94], [1.688, 10.426, 16.915], [3.669, 7.684, 16.996], [-3.224, 13.602, 17.145], [-1.448, 10.606, 17.128], [0.406, 7.538, 17.029], [2.24, 4.742, 17.141], [-4.688, 10.636, 17.118], [-2.754, 5.706, 19.674], [-1.005, 2.658, 19.645], [-7.746, 8.697, 19.729], [-1.577, 14.567, 19.695], [0.168, 11.496, 19.72], [2.0, 8.604, 19.666], [-4.926, 14.566, 19.788], [-3.102, 11.738, 19.68], [-1.265, 8.572, 19.587], [0.517, 5.616, 19.651], [-6.44, 11.651, 19.674], [-4.397, 8.749, 19.728]]}, "structure_relaxed_in_r2scan": {"lattice_angstrom": [[4.37, 8.74, 0.0], [-8.74, 8.74, 0.0], [-0.98, 0.633, 37.985]], "species": ["Sc", "Sc", "Sc", "Sc", "Sc", "Sc", "Sc", "Sc", "Sc", "Sc", "Sc", "Sc", "Sb", "Al", "Sb", "Al", "Sb", "Sb", "Sb", "Al", "Sb", "Sc", "Sc", "Sc", "Al", "Sc", "Sc", "Al", "Al", "Sc", "Sb", "Sb", "Sb", "Sb", "Sb", "Sb", "Sc", "Al", "Al", "Al", "Al", "Al", "Al", "Sb", "Sb", "Sb", "Sb", "Sb", "Sb", "Al", "Al", "Al", "Al", "Al", "Al", "Sb", "Sb", "Sb", "Sb", "Sb", "Sb", "Al", "Al", "Al", "Al", "Al", "Al", "Sb", "Sb", "Sb", "Sb", "Sb", "Sb", "Al", "Al", "Al", "Al", "Al", "Al", "Sb", "Sb", "Sb", "Sb", "Sb", "Sb", "Al", "Al", "Al", "Al", "Al", "Al", "Sb", "Sb", "Sb", "Sb", "Sb", "Sb", "Al", "Al", "Al", "Al", "Al", "Al", "Al", "Sb", "Sb", "Sb", "Sb", "Sb", "Sb", "Sc", "Al", "Al", "Al", "Al", "Sc", "Sc", "Sc", "Sc", "Sc", "Sc", "Sb", "Sb", "Sb", "Sb", "Sc", "Sb", "Sb", "Sc", "Sc", "Sc", "Sc", "Sc", "Sc", "Sc", "Sc", "Sc", "Sc", "Sc", "Sc", "Sc", "Sc", "Sc", "Sc", "Sc", "Sc", "Sc", "Sc", "Sc", "Sc", "Sc", "Sc", "Sc", "Sc", "Sc", "Sc", "Sc", "Sc", "Sc", "Sc", "Sc", "Sc", "Sc", "Sc"], "cartesian_positions_angstrom": [[1.138, 6.792, -16.016], [-0.391, 3.761, -16.017], [-3.972, 10.274, -15.864], [-0.914, 9.674, -15.855], [-5.16, 7.23, -15.819], [-3.509, 3.744, -15.643], [-4.089, 16.015, -15.684], [-2.292, 13.125, -15.79], [-7.062, 10.058, -15.641], [-5.545, 13.104, -15.39], [-1.873, 6.487, -15.534], [2.36, 9.662, -15.33], [-2.995, 8.596, -13.805], [-0.077, 7.919, -13.548], [2.606, 6.749, -13.529], [0.092, 5.328, -13.665], [-5.24, 11.062, -13.345], [-4.749, 5.359, -13.495], [0.306, 10.576, -13.283], [-3.23, 14.402, -13.4], [0.034, 0.746, -13.14], [-6.012, 8.206, -13.0], [-2.425, 11.579, -12.919], [-1.584, 3.184, -12.922], [1.242, 3.284, -12.477], [-2.254, 6.5, -12.015], [-4.444, 15.68, -11.15], [0.46, 6.749, -10.926], [-4.964, 6.599, -10.601], [0.047, 10.962, -10.441], [-2.162, 9.059, -10.266], [2.144, 8.874, -10.136], [-2.183, 13.115, -10.262], [-6.594, 8.868, -10.143], [2.226, 4.567, -10.212], [-2.099, 4.112, -10.161], [-2.246, 6.62, -8.922], [-4.397, 8.816, -8.626], [0.012, 8.633, -8.526], [4.325, 8.749, -8.494], [-0.036, 13.115, -8.522], [0.115, 4.281, -8.612], [-4.339, 13.082, -8.582], [0.012, 2.18, -6.951], [-0.011, 6.456, -6.945], [0.007, 10.882, -6.958], [-4.374, 6.595, -6.93], [-4.373, 10.928, -6.97], [-4.367, 15.268, -6.988], [-6.555, 6.555, -5.408], [-6.555, 10.925, -5.408], [2.185, 6.555, -5.408], [-2.185, 2.185, -5.408], [-2.185, 6.555, -5.408], [-2.185, 10.925, -5.408], [-6.555, 8.74, -3.863], [2.185, 4.37, -3.863], [2.185, 8.74, -3.863], [-2.185, 4.37, -3.863], [-2.185, 8.74, -3.863], [-2.185, 13.11, -3.863], [-4.37, 4.37, -2.318], [-4.37, 8.74, -2.318], [-4.37, 13.11, -2.318], [0.0, 0.0, -2.318], [0.0, 4.37, -2.318], [0.0, 8.74, -2.318], [-4.37, 6.555, -0.772], [-4.37, 10.925, -0.772], [-4.37, 15.295, -0.772], [0.0, 2.185, -0.772], [0.0, 6.555, -0.772], [0.0, 10.925, -0.772], [-2.185, 2.185, 0.772], [-2.185, 6.555, 0.772], [-2.185, 10.925, 0.772], [-6.555, 6.555, 0.772], [-6.555, 10.925, 0.772], [2.185, 6.555, 0.772], [-2.185, 4.37, 2.318], [-2.185, 8.74, 2.318], [-2.185, 13.11, 2.318], [-6.555, 8.74, 2.318], [2.185, 4.37, 2.318], [2.185, 8.74, 2.318], [0.0, 0.0, 3.863], [0.0, 4.37, 3.863], [0.0, 8.74, 3.863], [-4.37, 4.37, 3.863], [-4.37, 8.74, 3.863], [-4.37, 13.11, 3.863], [0.0, 2.185, 5.408], [0.0, 6.555, 5.408], [0.0, 10.925, 5.408], [-4.37, 6.555, 5.408], [-4.37, 10.925, 5.408], [-4.37, 15.295, 5.408], [-6.575, 6.576, 7.003], [-6.519, 10.792, 6.957], [2.291, 6.578, 6.947], [-2.197, 2.103, 6.95], [-2.252, 6.468, 7.051], [-2.195, 10.994, 6.995], [0.101, 7.555, 8.162], [2.137, 4.351, 8.396], [-6.908, 8.715, 8.603], [-2.176, 13.142, 8.612], [2.442, 8.766, 8.641], [-2.222, 8.797, 8.551], [-2.289, 4.251, 8.634], [0.071, 2.384, 9.42], [-4.614, 9.598, 9.642], [0.005, 5.542, 9.73], [-4.491, 12.209, 9.698], [-0.15, 12.013, 10.152], [0.112, 9.173, 10.58], [-6.185, 8.106, 11.549], [-2.909, 8.005, 11.494], [-1.65, 4.221, 11.668], [2.292, 4.992, 11.654], [-2.852, 13.369, 11.769], [-4.403, 5.6, 11.946], [-4.4, 15.814, 12.085], [-7.818, 11.168, 12.192], [-1.968, 10.618, 12.226], [-4.857, 10.896, 12.168], [1.942, 10.287, 12.358], [-0.299, 6.836, 12.327], [0.101, 12.037, 13.952], [2.107, 8.001, 14.013], [-7.745, 8.792, 14.343], [-2.555, 5.932, 14.363], [-1.032, 8.895, 14.496], [-1.047, 2.668, 14.57], [-4.383, 8.772, 14.462], [-5.986, 6.041, 14.444], [-4.802, 14.279, 14.526], [-6.331, 11.582, 14.661], [-2.985, 11.756, 14.755], [0.572, 5.371, 14.643], [-2.893, 7.662, 16.992], [-1.188, 4.594, 17.136], [0.654, 1.852, 17.07], [-6.159, 7.777, 17.035], [-4.407, 4.718, 16.891], [1.58, 10.371, 16.883], [3.632, 7.707, 16.96], [-3.265, 13.651, 17.212], [-1.506, 10.583, 17.169], [0.362, 7.464, 17.034], [2.224, 4.73, 17.157], [-4.736, 10.661, 17.145], [-2.778, 5.72, 19.609], [-1.036, 2.566, 19.577], [-7.719, 8.684, 19.624], [-1.54, 14.608, 19.659], [0.161, 11.48, 19.731], [1.957, 8.561, 19.621], [-4.95, 14.588, 19.743], [-3.097, 11.766, 19.64], [-1.274, 8.548, 19.54], [0.507, 5.562, 19.614], [-6.452, 11.64, 19.667], [-4.372, 8.809, 19.704]]}}, {"contact_face": "(10-10)", "contact_strains_percent": [-2.1, -5.8], "area_angstrom2": 95.5, "formula": "Al35Sb40Sc56", "electron_barrier_eV": 0.62, "hole_barrier_eV": 0.95, "interface_energy_J_per_m2": -1.3, "rough_electron_barriers_at_the_semiconductors_upper_and_lower_faces_from_the_field_in_its_middle_eV": [0.84, 0.4], "depth_of_the_deepest_atom_whose_bonding_differs_from_the_bulks_angstrom": 4.7, "k_mesh": [4, 4, 1], "largest_force_eV_per_angstrom": 0.067, "relaxation_settled": true, "thickest_mixed_layer_angstrom": 4.1, "contact_atoms": 56, "contact_atoms_over_3.6_angstrom_from_the_semiconductors": 20, "structure_from_the_learned_potential": {"lattice_angstrom": [[4.37, 8.74, 0.0], [-8.74, 4.37, 0.0], [5.532, 1.93, 35.834]], "species": ["Sc", "Sc", "Sc", "Sc", "Sc", "Sc", "Sc", "Sc", "Sc", "Sc", "Sc", "Sc", "Sb", "Sb", "Sc", "Sc", "Sc", "Sb", "Sb", "Sc", "Sb", "Sc", "Sc", "Sc", "Sc", "Al", "Al", "Al", "Al", "Al", "Sb", "Sb", "Sb", "Sb", "Sb", "Al", "Al", "Al", "Al", "Al", "Sb", "Sb", "Sb", "Sb", "Sb", "Al", "Al", "Al", "Al", "Al", "Sb", "Sb", "Sb", "Sb", "Sb", "Al", "Al", "Al", "Al", "Al", "Sb", "Sb", "Sb", "Sb", "Sb", "Al", "Al", "Al", "Al", "Al", "Sb", "Sb", "Sb", "Sb", "Sb", "Al", "Al", "Al", "Al", "Al", "Sb", "Sb", "Sb", "Sb", "Sb", "Sc", "Al", "Sc", "Al", "Sc", "Sc", "Al", "Sc", "Sb", "Sb", "Sc", "Sc", "Sb", "Al", "Sb", "Al", "Sc", "Sc", "Sc", "Sc", "Sc", "Sb", "Sc", "Sc", "Sc", "Sc", "Sc", "Sc", "Sc", "Sc", "Sc", "Sc", "Sc", "Sc", "Sc", "Sc", "Sc", "Sc", "Sc", "Sc", "Sc", "Sc", "Sc", "Sc", "Sc", "Sc"], "cartesian_positions_angstrom": [[-0.951, 0.959, -14.721], [-3.954, 6.047, -14.58], [-5.341, 3.279, -14.531], [0.523, 4.039, -14.53], [-2.484, 9.127, -14.511], [1.965, 6.84, -13.87], [-1.168, 6.536, -13.364], [0.296, 9.531, -13.236], [-2.238, 3.417, -13.113], [-6.917, 5.922, -13.106], [-5.249, 8.668, -13.037], [-3.626, 11.653, -12.95], [3.03, 9.165, -12.058], [-3.754, 6.377, -11.772], [0.677, 4.398, -11.508], [-5.01, 3.558, -11.469], [-2.227, 9.091, -11.123], [0.291, 7.29, -10.998], [-7.422, 4.802, -10.399], [3.175, 6.57, -10.263], [-1.77, 3.455, -10.042], [1.053, 9.864, -9.908], [-5.746, 7.102, -9.783], [-2.022, 6.195, -9.358], [-2.179, 11.35, -8.809], [-4.187, 4.273, -8.782], [-3.81, 8.908, -8.68], [0.593, 4.349, -8.586], [3.608, 9.003, -8.505], [-1.13, 8.715, -8.378], [-4.317, 2.122, -6.976], [-4.343, 6.598, -7.102], [-4.435, 11.04, -7.007], [0.029, 2.275, -6.908], [-0.048, 6.564, -7.009], [2.185, 6.555, -5.408], [-2.185, 2.185, -5.408], [-2.185, 6.555, -5.408], [-2.185, 10.925, -5.408], [-6.555, 6.555, -5.408], [2.185, 8.74, -3.863], [-2.185, 4.37, -3.863], [-2.185, 8.74, -3.863], [-6.555, 4.37, -3.863], [2.185, 4.37, -3.863], [-4.37, 8.74, -2.318], [0.0, 0.0, -2.318], [0.0, 4.37, -2.318], [0.0, 8.74, -2.318], [-4.37, 4.37, -2.318], [-4.37, 10.925, -0.772], [0.0, 2.185, -0.772], [0.0, 6.555, -0.772], [-4.37, 2.185, -0.772], [-4.37, 6.555, -0.772], [-2.185, 6.555, 0.772], [-2.185, 10.925, 0.772], [-6.555, 6.555, 0.772], [2.185, 6.555, 0.772], [-2.185, 2.185, 0.772], [-2.185, 8.74, 2.318], [-6.555, 4.37, 2.318], [2.185, 4.37, 2.318], [2.185, 8.74, 2.318], [-2.185, 4.37, 2.318], [0.0, 4.37, 3.863], [0.0, 8.74, 3.863], [-4.37, 4.37, 3.863], [-4.37, 8.74, 3.863], [-4.37, 13.11, 3.863], [0.0, 6.555, 5.408], [-4.37, 2.185, 5.408], [-4.37, 6.555, 5.408], [-4.37, 10.925, 5.408], [0.0, 2.185, 5.408], [-6.56, 6.402, 6.833], [2.195, 6.729, 6.859], [-2.192, 2.146, 7.008], [-2.207, 6.603, 6.967], [-2.181, 10.904, 7.083], [-6.464, 8.748, 7.93], [-2.055, 4.43, 8.574], [-6.579, 4.452, 8.644], [2.245, 8.723, 8.686], [-2.442, 8.605, 8.774], [0.571, 4.885, 10.023], [-0.08, 8.113, 10.079], [-5.041, 7.518, 9.967], [-4.395, 4.557, 10.29], [-1.982, 2.3, 10.579], [-4.221, 12.682, 10.743], [-7.612, 6.626, 11.032], [-2.169, 6.165, 11.093], [-0.586, 10.777, 11.083], [-5.588, 10.176, 11.168], [-3.09, 9.087, 12.155], [0.793, 6.788, 12.616], [-0.474, 3.989, 12.702], [-4.874, 6.134, 12.614], [2.497, 9.307, 12.928], [-2.108, 11.821, 13.094], [-3.423, 3.697, 13.323], [-6.358, 8.466, 13.375], [-7.74, 5.549, 13.63], [-0.29, 9.574, 13.723], [-4.78, 11.308, 13.784], [-1.827, 6.986, 13.977], [0.2, 5.194, 15.454], [-4.271, 7.401, 15.396], [-1.342, 2.315, 15.471], [-5.566, 4.459, 15.517], [-2.651, 10.251, 15.571], [1.697, 8.143, 15.632], [0.23, 10.736, 16.701], [-4.114, 12.839, 16.66], [-1.192, 7.825, 16.682], [-5.643, 9.916, 16.527], [-2.699, 4.9, 16.582], [-7.132, 7.001, 16.614], [2.412, 9.603, 18.511], [-1.964, 11.776, 18.521], [0.943, 6.635, 18.397], [-3.45, 8.841, 18.411], [-0.562, 3.726, 18.433], [-4.877, 5.969, 18.335], [-0.515, 9.223, 19.601], [-4.911, 11.359, 19.536], [-1.907, 6.308, 19.537], [-6.394, 8.497, 19.551], [-3.51, 3.512, 19.713], [-7.713, 5.538, 19.706]]}, "structure_relaxed_in_r2scan": {"lattice_angstrom": [[4.37, 8.74, 0.0], [-8.74, 4.37, 0.0], [5.5, 1.831, 35.87]], "species": ["Sc", "Sc", "Sc", "Sc", "Sc", "Sc", "Sc", "Sc", "Sc", "Sc", "Sc", "Sc", "Sb", "Sb", "Sc", "Sc", "Sc", "Sb", "Sb", "Sc", "Sb", "Sc", "Sc", "Sc", "Sc", "Al", "Al", "Al", "Al", "Al", "Sb", "Sb", "Sb", "Sb", "Sb", "Al", "Al", "Al", "Al", "Al", "Sb", "Sb", "Sb", "Sb", "Sb", "Al", "Al", "Al", "Al", "Al", "Sb", "Sb", "Sb", "Sb", "Sb", "Al", "Al", "Al", "Al", "Al", "Sb", "Sb", "Sb", "Sb", "Sb", "Al", "Al", "Al", "Al", "Al", "Sb", "Sb", "Sb", "Sb", "Sb", "Al", "Al", "Al", "Al", "Al", "Sb", "Sb", "Sb", "Sb", "Sb", "Sc", "Al", "Sc", "Al", "Sc", "Sc", "Al", "Sc", "Sb", "Sb", "Sc", "Sc", "Sb", "Al", "Sb", "Al", "Sc", "Sc", "Sc", "Sc", "Sc", "Sb", "Sc", "Sc", "Sc", "Sc", "Sc", "Sc", "Sc", "Sc", "Sc", "Sc", "Sc", "Sc", "Sc", "Sc", "Sc", "Sc", "Sc", "Sc", "Sc", "Sc", "Sc", "Sc", "Sc", "Sc"], "cartesian_positions_angstrom": [[-1.014, 0.904, -14.804], [-3.962, 5.97, -14.581], [-5.317, 3.254, -14.536], [0.52, 4.059, -14.564], [-2.491, 9.108, -14.533], [1.934, 6.816, -13.872], [-1.161, 6.501, -13.314], [0.29, 9.522, -13.171], [-2.167, 3.329, -13.1], [-7.036, 5.944, -13.047], [-5.241, 8.657, -13.039], [-3.605, 11.607, -12.922], [3.037, 9.12, -12.1], [-3.784, 6.362, -11.764], [0.75, 4.494, -11.491], [-4.984, 3.554, -11.473], [-2.288, 9.061, -11.071], [0.266, 7.33, -10.924], [-7.394, 4.767, -10.357], [3.254, 6.569, -10.175], [-1.68, 3.514, -10.083], [1.062, 9.964, -9.94], [-5.723, 7.114, -9.757], [-2.149, 6.239, -9.32], [-2.116, 11.311, -8.814], [-4.108, 4.156, -8.81], [-3.774, 8.9, -8.663], [0.59, 4.396, -8.578], [3.638, 9.072, -8.54], [-1.057, 8.706, -8.494], [-4.317, 2.106, -6.926], [-4.36, 6.515, -7.09], [-4.427, 11.059, -7.007], [0.025, 2.307, -6.897], [-0.054, 6.584, -7.001], [2.185, 6.555, -5.408], [-2.185, 2.185, -5.408], [-2.185, 6.555, -5.408], [-2.185, 10.925, -5.408], [-6.555, 6.555, -5.408], [2.185, 8.74, -3.863], [-2.185, 4.37, -3.863], [-2.185, 8.74, -3.863], [-6.555, 4.37, -3.863], [2.185, 4.37, -3.863], [-4.37, 8.74, -2.318], [0.0, 0.0, -2.318], [0.0, 4.37, -2.318], [0.0, 8.74, -2.318], [-4.37, 4.37, -2.318], [-4.37, 10.925, -0.772], [0.0, 2.185, -0.772], [0.0, 6.555, -0.772], [-4.37, 2.185, -0.772], [-4.37, 6.555, -0.772], [-2.185, 6.555, 0.772], [-2.185, 10.925, 0.772], [-6.555, 6.555, 0.772], [2.185, 6.555, 0.772], [-2.185, 2.185, 0.772], [-2.185, 8.74, 2.318], [-6.555, 4.37, 2.318], [2.185, 4.37, 2.318], [2.185, 8.74, 2.318], [-2.185, 4.37, 2.318], [0.0, 4.37, 3.863], [0.0, 8.74, 3.863], [-4.37, 4.37, 3.863], [-4.37, 8.74, 3.863], [-4.37, 13.11, 3.863], [0.0, 6.555, 5.408], [-4.37, 2.185, 5.408], [-4.37, 6.555, 5.408], [-4.37, 10.925, 5.408], [0.0, 2.185, 5.408], [-6.569, 6.41, 6.834], [2.196, 6.778, 6.863], [-2.187, 2.14, 7.03], [-2.2, 6.606, 6.992], [-2.174, 10.926, 7.068], [-6.51, 8.774, 7.884], [-2.015, 4.432, 8.576], [-6.573, 4.457, 8.625], [2.226, 8.742, 8.721], [-2.427, 8.671, 8.727], [0.591, 4.903, 10.026], [-0.124, 8.161, 10.124], [-4.998, 7.573, 9.875], [-4.33, 4.612, 10.197], [-1.898, 2.354, 10.715], [-4.201, 12.698, 10.781], [-7.57, 6.663, 11.02], [-2.197, 6.187, 11.168], [-0.474, 10.861, 11.084], [-5.556, 10.169, 11.145], [-2.958, 9.164, 12.037], [0.82, 6.8, 12.553], [-0.457, 4.04, 12.716], [-5.037, 6.126, 12.458], [2.55, 9.201, 12.95], [-2.101, 11.852, 13.033], [-3.414, 3.936, 13.347], [-6.36, 8.5, 13.372], [-7.739, 5.578, 13.644], [-0.165, 9.763, 13.758], [-4.713, 11.245, 13.772], [-1.687, 7.179, 14.002], [0.169, 5.137, 15.458], [-4.298, 7.22, 15.236], [-1.391, 2.27, 15.424], [-5.594, 4.318, 15.541], [-2.627, 10.128, 15.545], [1.66, 8.04, 15.644], [0.244, 10.651, 16.833], [-4.137, 12.767, 16.671], [-1.218, 7.766, 16.815], [-5.616, 9.818, 16.525], [-2.702, 4.829, 16.672], [-7.175, 6.949, 16.655], [2.432, 9.512, 18.546], [-2.013, 11.665, 18.53], [0.93, 6.545, 18.378], [-3.467, 8.755, 18.439], [-0.617, 3.636, 18.464], [-4.884, 5.916, 18.26], [-0.502, 9.139, 19.699], [-4.936, 11.282, 19.58], [-1.891, 6.23, 19.649], [-6.442, 8.429, 19.588], [-3.57, 3.464, 19.759], [-7.684, 5.462, 19.769]]}}], "notes_on_the_results": {"notes": ["in cells 1, 2 and 3 the two interfaces together are rich in the semiconductor's anions, as the search could choose among a face's endings and add atoms; a real contact with fewer to draw on could have another barrier", "the chemical potentials given are in the middle of the range that the two crystals allow; the search could add or remove atoms at those, as if from a reservoir, and the interface energy includes what that gained; had the two crystals been their only source, with pure elements left over, the same cells would give about −1.1 J/m², or less if those elements reacted in turn", "in all of its cells the two crystals have mixed, so the interface isn't abrupt: the barrier there is that of the mixed layer found, and not of the contact's own crystal and face, and the interface energy includes the heat of that reaction, as far as this thin cell and short search let it go"]}, "run_times": ["structure search with the learned potential PET-MAD, 3 runs (84 to 164 atoms): 548 to 831 s each on 16 vCPUs (AMD EPYC).", "r²SCAN relaxation in our DFT code, 3 runs (84 to 164 atoms): 80 to 504 s each on 16 vCPUs (AMD EPYC).", "r²SCAN single point in our DFT code (84 atoms): 290 s on 16 vCPUs (AMD EPYC).", "r²SCAN single point in our DFT code (164 atoms): 114 s on 60 vCPUs (AMD EPYC).", "r²SCAN single point in our DFT code (131 atoms): 233 s on 16 vCPUs (AMD EPYC)."]}